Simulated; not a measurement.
{"formula": "Cs2LiGeBr5", "space_group": "Cmc2_1", "property": "effective masses", "method": {"name": "r²SCAN+rVV10 without spin–orbit coupling or phonons, as the bare bands' conductivity masses, averaged over each edge's carriers at 300 K", "program": "The DFT code and BoltzTraP2 26.3.1", "known_error": "In our tests against HSE06 with spin–orbit coupling, r²SCAN's mean masses were 8% off for the electrons of 12 semiconductors and 13% off for the holes of nine, which were mostly too light."}, "notes": ["A carrier's mass is the harmonic mean over directions.", "The distance to the next band is the least at one k-point, among the states within 0.1 eV of the edge.", "Values are capped at 50 mₑ. A heavier mass is only rough, and the interpolation's noise can make it far too light.", "Coordinates of k are in the reciprocal axes of the conventional cell.", "The remaining notes are on the crystal's structure and ground state.", "The gap of a halide in r²SCAN+rVV10 is typically 25 to 35% too narrow, by our tests."], "structure": {"cell": {"a": 4.322, "b": 20.305, "c": 14.147}, "sites": [["Cs", "4a", 0, 0.1009, 0], ["Cs", "4a", 0, 0.1314, 0.3887], ["Li", "4a", 0, 0.432, 0.2263], ["Ge", "4a", 0, 0.2136, 0.6708], ["Br", "4a", 0, 0.0632, 0.6329], ["Br", "4a", 0, 0.2758, 0.0415], ["Br", "4a", 0, 0.3093, 0.3054], ["Br", "4a", 0, 0.3397, 0.6908], ["Br", "4a", 0, 0.4985, 0.3699]], "relaxed_in": "r²SCAN+rVV10", "starting_structure": "a calculated one from the Alexandria database"}, "values": {"electron_mass_mₑ": 0.79, "electron_masses_by_direction_mₑ": {"along a": 0.29, "along c": 2.7, "along b": "over 50"}, "electron_density_of_states_mass_mₑ": 2.0, "effective_density_of_conduction_states_at_300_K_per_cm3": 7e+19, "conduction_bottom_at": "zone-boundary point k = (0, 1, 0)", "distance_to_the_next_conduction_band_eV": 0.0, "hole_mass_mₑ": 2.3, "hole_masses_by_direction_mₑ": {"along a": 1.2, "along c": 2.5, "along b": 9.1}, "hole_density_of_states_mass_mₑ": 3.7, "effective_density_of_valence_states_at_300_K_per_cm3": 1.8e+20, "valence_top_at": "near k = (0.29, 0.98, 0)", "distance_to_the_next_valence_band_eV": 0.0}, "ground_state": {"method": "r²SCAN+rVV10", "program": "dft", "energy_above_hull_meV_per_atom": 46, "magnetic_order": "none"}, "notes_on_the_results": {"notes": ["Electrons, whose edge lies at the zone-boundary point k = (0, 1, 0): 0.29 mₑ along a, 2.69 along c and 74 along b, with a harmonic mean of 0.79. Their density-of-states mass, with all bands and valleys, is 1.99 mₑ. At the edge's own wavevector, the next band lies 0.14 eV higher. Among the states within 0.1 eV of the edge, that vertical distance falls to zero."]}, "run_times": {"this_property": ["r²SCAN+rVV10 single point with band energies, 6 runs (18 atoms, 20 k-points): from 21 s (bands at 26 k-points) to 3.1 min (bands at 320 k-points) on 16 vCPUs (Intel Xeon), summing to 7.7 min.", "r²SCAN+rVV10 single point with band energies (18 atoms, 20 k-points, bands at 1 k-point): 27 s on 4 vCPUs (Intel Xeon).", "BoltzTraP2, band interpolation and Boltzmann transport (18 atoms, 6 bands, 626 irreducible k-points): 12 s on 4 vCPUs (AMD EPYC).", "Together these used 2.1 vCPU-hours."]}}